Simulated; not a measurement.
{"formula": "Mg2SnN", "space_group": "R-3m", "property": "relaxed structure and formation energy", "method": {"name": "r²SCAN", "program": "dft", "known_error": "On compounds other than oxides and halides in our tests, it missed measured formation enthalpies by 0.06 eV per atom and volumes by 1.6% on average. Its competing phases and elements may have used any of our builds. Put on one zero, their energies agreed within 0.13 meV per atom in nine of ten, but about one magnetic run in fifty ended in another state."}, "notes": ["A learned potential took the relaxation's first steps, and DFT finished it. No distortion of lower symmetry was looked for, except any that an order of spins or orbitals brings, so the crystal may be unstable against one.", "The values with spin–orbit coupling rest on a further run, with no atom moved. All the others leave it out.", "The hull is built from a list of measured and predicted phases of these elements, in the same method. Most of those were relaxed by a learned potential and then loosely by DFT, which in a few left the potential's cell as it was.", "The states at the Fermi level are averaged over about 0.1 eV.", "The formation energy is relative to hcp Mg, grey Sn and N₂ molecules.", "Our list of phases has no other structure of this formula, so none was compared."], "values": {"formation_energy_eV_per_atom": -0.568, "energy_above_hull_meV_per_atom": 57, "cohesive_energy_eV_per_atom": 3.44, "band_gap_eV": 0.0, "states_at_fermi_level_per_eV_per_atom": 0.24, "unenhanced_sommerfeld_coefficient_mJ_per_K2_per_mol_of_atoms": 0.57, "density_g_per_cm3": 4.47, "volume_Å3_per_atom": 16.85, "magnetic_order": "none", "formation_energy_with_spin_orbit_eV_per_atom": -0.569, "band_gap_with_spin_orbit_eV": 0.0, "states_at_fermi_level_with_spin_orbit_per_eV_per_atom": 0.25, "dimensions_of_bonding": 3, "is_polar": false, "nearest_neighbours_Å": {"Mg–N": 2.12, "Sn–Sn": 3.23}, "neighbours": {"Mg": "3 N at 2.12 Å, 9 Mg (3 at 2.76 and 6 at 3.23 Å) and 3 Sn at 3.29 Å", "Sn": "6 Sn at 3.23 Å and 6 Mg at 3.29 Å", "N": "6 Mg at 2.12 Å [NMg₆ octahedron, angles 81 to 99°]"}, "lowest_mixture_of_other_formulas": [{"formula": "Mg3N2", "space_group": "Ia-3", "share_of_atoms": 0.625, "formation_energy_eV_per_atom": -0.922, "structure_is_from": "the Materials Project"}, {"formula": "Mg2Sn", "space_group": "Fm-3m", "share_of_atoms": 0.188, "formation_energy_eV_per_atom": -0.26, "structure_is_from": "the Materials Project"}, {"formula": "Sn", "share_of_atoms": 0.188}], "energy_above_that_mixture_meV_per_atom": 57}, "structure": {"cell": {"a": 3.229, "c": 22.382}, "sites": [["Mg", "6c", 0, 0, 0.2121], ["Sn", "3a", 0, 0, 0], ["N", "3b", 0, 0, 0.5]], "relaxed_in": "r²SCAN", "before_relaxation": {"source": "a calculated one from the Alexandria database", "space_group": "R-3m", "cell": {"a": 3.264, "c": 22.508}, "sites": [["Mg", "6c", 0, 0, 0.2123], ["Sn", "3a", 0, 0, 0], ["N", "3b", 0, 0, 0.5]]}}, "notes_on_the_results": {"notes": ["Through its 3 N, Mg shares edges with 3 Mg, and corners with 9 Mg (Mg–N–Mg 99 to 180°). That count leaves out Sn.", "The relaxed crystal is itself among the listed phases, one from Alexandria.", "No moments survive from a start with parallel spins."]}, "run_times": {"relaxation_and_ground_state": ["The learned potential PET-MAD, first guess at the structure, which DFT may not use (4 atoms): 14 s on 4 vCPUs (AMD EPYC).", "r²SCAN single point, 3 runs (4 atoms): from 5 s (144 k-points, spin-polarised) to 10 s (578 k-points, light settings) on 4 vCPUs, summing to 21 s.", "r²SCAN relaxation (4 atoms, 722 k-points, 6 steps): 9 s on 4 vCPUs (AMD EPYC).", "r²SCAN relaxation (4 atoms, 3,267 k-points, 5 steps): 6 s on 16 vCPUs (AMD EPYC).", "r²SCAN single point with band energies (4 atoms, 722 k-points, bands at 319 k-points): 10 s on 4 vCPUs (AMD EPYC).", "r²SCAN single point with density of states (4 atoms, 2,700 k-points): 12 s on 4 vCPUs (AMD EPYC).", "r²SCAN+SOC single point with density of states (4 atoms, 2,700 k-points): 17 s on 16 vCPUs (Intel Xeon).", "Together these used 11 vCPU-minutes."]}}